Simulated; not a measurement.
{"formula": "Dy2Fe2Si2C", "space_group": "C2/m", "property": "phonon spectrum", "method": {"name": "harmonic phonons by finite displacements in r²SCAN", "program": "Our DFT code for the forces and phonopy 4.13 for the interpolation, with our own scripts for the force constants and sums", "known_error": "In our tests on crystals that r²SCAN makes magnetic metals, the highest optical frequency at Γ, without any longitudinal shift, was typically 4% from the measured one and at worst 19% (12 crystals), but it gave a stable ferromagnet (hcp Co) a large imaginary mode in two programs."}, "notes": ["The force constants are from frozen waves at 12 distinct wavevectors, on a superlattice that is at least 11 Å across.", "Its magnetic state has less symmetry than its space group, as has any distortion that comes with it, which can split modes, and where it makes two kinds of one named point, the softer is listed.", "The electrons are smeared by 0.15 eV, which weakens any anomaly that comes from the Fermi surface.", "The sums over the modes are given whether or not the crystal survives to each temperature, and leave out anharmonicity, thermal expansion, the electrons' part and the spins' part.", "The sums also lack the part of the 4f electrons that are held in the core.", "The k-points can move a metal's low modes far: in our tests a denser mesh raised one by half in one metal, and made a large imaginary one real in another.", "The spectrum is that of this magnetic state, and weak moments that the real metal lacks could hide an instability.", "An instability that the Fermi surface causes between the calculated wavevectors could be missed, as could a weak one to a uniform strain.", "The Debye temperature is that of a Debye spectrum with the same mean frequency, and can lie far from the usual one, which rests on the sound waves.", "The dispersion's lines are in the reciprocal axes of the conventional cell, and run from Γ up to the wave that doubles the primitive cell. A point with * is interpolated, which is least sure for the lowest branches, and can make a real mode imaginary. The moments make some equivalent directions unlike. Each line is only one of those, and its indices don't say which.", "Wavevectors q are in the reciprocal axes of the conventional cell.", "Our tests of these vibrations against measurement had no crystal with a partly filled 4f shell in the core.", "The remaining notes are on the crystal's structure and ground state.", "Dy is calculated as trivalent, with its 4f electrons held in the core, so their moment and levels are left out. Its PAW file is pslibrary's, regenerated with an added f projector that was set by agreement with VASP.", "r²SCAN can give a metal moments that are too large, or that the real one lacks, and can choose the wrong order."], "caution": "The crystal's structure or ground state is in some doubt; see the notes after the results.", "values": {"has_imaginary_modes": false, "highest_frequency_cm-1": 850, "optical_frequencies_at_gamma_cm-1": [105, 120, 138, 149, 170, 173, 189, 211, 256, 284, 318, 341, 358, 397, 410, 425, 473, 833], "frequencies_at_zone_boundary_cm-1": {"q = (0, 0, 1/2)": [78, 83, 93, 104, 104, 134, 168, 173, 174, 177, 196, 251, 299, 311, 326, 353, 402, 403, 436, 467, 840], "q = (1, 0, 1/2)": [84, 87, 95, 105, 116, 118, 156, 164, 173, 195, 213, 234, 282, 317, 338, 359, 399, 406, 429, 478, 842], "q = (1, 0, 0)": [86, 105, 106, 113, 122, 134, 161, 165, 168, 175, 203, 248, 282, 319, 338, 360, 399, 404, 438, 474, 842], "q = (1/2, 1/2, 1/2)": [87, 104, 112, 116, 122, 130, 163, 167, 191, 219, 220, 292, 309, 314, 332, 343, 386, 389, 423, 492, 849], "q = (1/2, 1/2, 0)": [100, 103, 108, 109, 122, 133, 146, 169, 192, 211, 225, 303, 307, 316, 333, 350, 374, 396, 423, 492, 850]}, "dispersion_cm-1": {"(ζ, 0, 0)": {"ζ = 0": [0, 0, 0, 105, 120, 138, 149, 170, 173, 189, 211, 256, 284, 318, 341, 358, 397, 410, 425, 473, 833], "ζ = 1/4*": [31, 36, 52, 104, 119, 137, 150, 170, 172, 188, 208, 253, 286, 317, 340, 359, 398, 408, 428, 473, 835], "ζ = 1/2*": [59, 70, 93, 104, 116, 135, 155, 167, 173, 184, 203, 248, 288, 316, 338, 359, 400, 404, 433, 472, 839], "ζ = 3/4*": [79, 95, 103, 114, 117, 134, 161, 164, 172, 178, 201, 247, 285, 317, 338, 360, 400, 403, 437, 473, 842], "ζ = 1": [86, 105, 106, 113, 122, 134, 161, 165, 168, 175, 203, 248, 282, 319, 338, 360, 399, 404, 438, 474, 842]}, "(0, ζ, 0)": {"ζ = 0": [0, 0, 0, 105, 120, 138, 149, 170, 173, 189, 211, 256, 284, 318, 341, 358, 397, 410, 425, 473, 833], "ζ = 1/4*": [63, 73, 101, 105, 115, 137, 151, 168, 186, 207, 219, 255, 290, 316, 341, 353, 395, 400, 424, 483, 839], "ζ = 1/2*": [96, 100, 105, 111, 127, 134, 159, 177, 182, 214, 222, 290, 305, 313, 340, 348, 386, 390, 423, 490, 846], "ζ = 3/4*": [89, 94, 108, 112, 118, 134, 166, 177, 180, 201, 213, 264, 288, 319, 338, 346, 396, 400, 433, 480, 844], "ζ = 1": [86, 105, 106, 113, 122, 134, 161, 165, 168, 175, 203, 248, 282, 319, 338, 360, 399, 404, 438, 474, 842]}, "(0, 0, ζ)": {"ζ = 0": [0, 0, 0, 105, 120, 138, 149, 170, 173, 189, 211, 256, 284, 318, 341, 358, 397, 410, 425, 473, 833], "ζ = 1/8*": [24, 30, 40, 104, 119, 134, 154, 170, 173, 187, 208, 255, 286, 318, 339, 358, 397, 409, 427, 472, 834], "ζ = 1/4*": [47, 58, 74, 100, 116, 130, 162, 171, 173, 182, 203, 254, 291, 316, 333, 356, 399, 407, 431, 470, 837], "ζ = 3/8*": [65, 80, 91, 99, 110, 132, 167, 172, 175, 177, 199, 251, 296, 314, 328, 354, 400, 405, 435, 468, 839], "ζ = 1/2": [78, 83, 93, 104, 104, 134, 168, 173, 174, 177, 196, 251, 299, 311, 326, 353, 402, 403, 436, 467, 840]}}, "density_of_states": {"bin_width_cm-1": 50, "percent_of_modes": [1, 9, 19, 16, 8, 7, 14, 9, 8, 5, 0, 0, 0, 0, 0, 0, 5, 0]}, "mean_frequency_cm-1": 270, "mean_frequency_by_element_cm-1": {"Dy": 115, "Fe": 251, "Si": 301, "C": 555}, "debye_temperature_of_the_mean_frequency_K": 518, "widest_gap_cm-1": 340, "branch_groups": [{"branches": 6, "range_cm-1": [0, 140], "kinetic_energy_percent": {"Dy": 90}}, {"branches": 5, "range_cm-1": [146, 227], "kinetic_energy_percent": {"Fe": 64, "Si": 23, "Dy": 10}}, {"branches": 5, "range_cm-1": [234, 360], "kinetic_energy_percent": {"Si": 62, "Fe": 36}}, {"branches": 2, "range_cm-1": [374, 410], "kinetic_energy_percent": {"Si": 74, "Fe": 24}}, {"branches": 1, "range_cm-1": [422, 438], "kinetic_energy_percent": {"C": 91}}, {"branches": 1, "range_cm-1": [467, 493], "kinetic_energy_percent": {"C": 95}}, {"branches": 1, "range_cm-1": [833, 850], "kinetic_energy_percent": {"C": 91}}], "zero_point_energy_meV_per_atom": 50.2, "vibrational_free_energy_meV_per_atom": {"50 K": 50, "100 K": 48, "200 K": 35, "298 K": 13, "600 K": -94, "1000 K": -292}, "vibrational_entropy_J_per_K_mol_atoms": {"50 K": 1.9, "100 K": 7.1, "200 K": 17.4, "298 K": 25.3, "600 K": 41.2, "1000 K": 53.6}, "isochoric_heat_capacity_J_per_K_mol_atoms": {"50 K": 4.5, "100 K": 11.1, "200 K": 18.3, "298 K": 21.2, "600 K": 23.8, "1000 K": 24.5}, "isochoric_specific_heat_at_298_K_J_per_g_K": 0.294, "mean_on_site_force_constant_N_per_m": {"Dy": 139, "Fe": 251, "Si": 161, "C": 247}, "rms_displacement_along_one_axis_at_298_K_Å": {"Dy": 0.067, "Fe": 0.064, "Si": 0.071, "C": 0.073}, "rms_displacement_along_one_axis_at_0_K_Å": {"Dy": 0.031, "Fe": 0.038, "Si": 0.048, "C": 0.055}, "rms_displacement_by_axis_at_298_K_Å": {"Dy": {"a": 0.067, "b": 0.066, "c": 0.065}, "Fe": {"a": 0.062, "b": 0.06, "c": 0.068}, "Si": {"a": 0.074, "b": 0.064, "c": 0.07}, "C": {"a": 0.066, "b": 0.072, "c": 0.077}}}, "structure": {"cell": {"a": 10.674, "b": 3.93, "c": 6.788, "beta": 130.13}, "sites": [["Dy", "4i", 0.4415, 0, 0.7076], ["Fe", "4i", 0.2011, 0, 0.098], ["Si", "4i", 0.1589, 0, 0.7132], ["C", "2a", 0, 0, 0]], "relaxed_in": "r²SCAN", "starting_structure": "a calculated one from the Materials Project"}, "ground_state": {"method": "r²SCAN", "program": "our DFT code", "energy_above_hull_meV_per_atom": 0, "magnetic_order_without_4f_moments": "antiferromagnetic"}, "notes_on_the_results": {"notes": ["The zone's boundary is listed only where a wave doubles the cell. The softest mode there has 65% of its kinetic energy on Dy, 23% on Fe and 10% on Si, and moves the atoms mostly along a.", "The forces are those of its calculated antiferromagnetic order at 0 K.", "The remaining notes are on the crystal's structure and ground state.", "In its magnetic order, a distortion shifts atoms by up to 0.02 Å, which is averaged out in the structure that is given."]}, "run_times": {"this_property": ["Our DFT code, r²SCAN single point, 153 runs (spin-polarised): from 48 s (14 atoms, 480 k-points) to 10 min (28 atoms, 240 k-points) on 16 vCPUs, summing to 12 h.", "phonopy, phonon spectrum and thermal properties from given force constants (7 atoms): 1 s on 4 vCPUs (AMD EPYC).", "phonopy, phonon density of states from given force constants (7 atoms): 1 s on 4 vCPUs (AMD EPYC).", "phonopy, phonon dispersion from given force constants (7 atoms): 1 s on 4 vCPUs (AMD EPYC).", "Together these used 189 vCPU-hours."]}}